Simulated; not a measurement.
{"formula": "Mg6GeO8", "space_group": "Fm-3m", "property": "point defect", "of": {"defect": "Ge on Mg's site"}, "method": {"name": "HSE06 supercell at one k-point, with the atoms held where r²SCAN left them after a search in PBEsol, and corrected for its size", "program": "VASP 6.6.1, with our DFT code for the band gap and the permittivities, and pydefect 0.10.1 for the correction", "known_error": "This sort of defect wasn't checked systematically, but donors' levels deeper than 0.1 eV were 0.3 eV from measured ones on average, and anion vacancies' 0.5 eV."}, "notes": ["Charges from +2 to 0 were calculated, in a supercell of 90 atoms whose images lie 10.3 Å apart. There, at one mean-value k-point, away from Γ, VASP relaxed eight defect structures with PBEsol, and then, with r²SCAN, the best at each charge that the defect held. A relaxation stops, often at its first step in the second functional, once it is predicted to gain under 4 meV more in the first or 8 meV in the second, and that gain is counted. One that runs out of steps may have up to 50 meV left. The size correction (after Kumagai and Oba) uses a static permittivity of 8.7.", "Only the nearest neighbours are listed, so longer bonds may be left out.", "The remaining notes are on the crystal's structure and ground state.", "The gap in r²SCAN is typically 20 to 30% too narrow, by our tests."], "caution": "Some of these results are doubtful; see the notes after them.", "values": {"host_band_gap_eV": 6.18, "stable_charges": [2, 0], "further_charges_may_be_stable": true, "transition_levels": [{"charges": "+2/0", "above_valence_band_eV": 4.04, "below_conduction_band_eV": 2.14}]}, "structure": {"cell": {"a": 8.386}, "sites": [["Mg", "24d", 0, 0.25, 0.25], ["Ge", "4a", 0, 0, 0], ["O", "8c", 0.25, 0.25, 0.25], ["O", "24e", 0.2274, 0, 0]], "relaxed_in": "r²SCAN", "starting_structure": "a calculated one from the Alexandria database"}, "ground_state": {"method": "r²SCAN", "program": "our DFT code", "energy_above_hull_meV_per_atom": 11, "magnetic_order": "none"}, "notes_on_the_results": {"notes": ["VASP then ran HSE06 on three of the defect's structures and on the perfect cell, with the atoms held. Those are the states that were stable in r²SCAN or might become so, and the hybrid hasn't tested any other charge. The valence-band top is the perfect cell's highest level, moved by r²SCAN's step from its k-point to the true top, and the gap of 6.2 eV is HSE06's by our DFT code.", "As the Fermi level rises through the gap, the defect's charge goes from +2 to 0. (+2/0) lies 4.04 eV above the valence-band top and 2.14 eV below the conduction-band bottom. It takes more than one electron at once (negative U), and there the charge +1 lies 0.33 eV higher. No negative state was found to be stable in the gap.", "Counting from the valence-band top, the study from r²SCAN's energies, in the same gap, has (+2/0) at 4.06 eV.", "At a charge of +2, it has 6 O at 1.94 Å, where Mg had 6 O at 2.10 Å. At a charge of 0, it has 6 O at 2.23 Å, where Mg had 6 O at 2.10 Å.", "No run was made at a negative charge, since the search stops where PBEsol shows no level of the defect's own for more electrons, so such a state isn't ruled out.", "HSE06 often makes so wide a gap too narrow, by a few tenths of an eV or, in the widest, by over 2 eV, so levels may lie further from one edge or both than is given, and one just inside the true gap may be missed."]}, "run_times": {"this_property": ["Our DFT code, r²SCAN single point (15 atoms, 4×4×4 k-mesh): 4 s on 4 vCPUs (AMD EPYC).", "Our DFT code, HSE06 single point with band energies (15 atoms, 4×4×4 k-mesh, bands at 1 k-point): 19 s on 16 vCPUs (AMD EPYC).", "Our DFT code, r²SCAN single point with band energies (15 atoms, 5×5×5 k-mesh, bands at 4 k-points): 4 s on 4 vCPUs (AMD EPYC).", "Our DFT code, r²SCAN DFPT Γ-point phonons, permittivity and Born charges with their ground state (15 atoms, 4×4×4 k-mesh, further k-points of its own for the field's response): 16 s on 16 vCPUs (AMD EPYC).", "pydefect, finite-size charge corrections, 8 runs: 2 to 3 s each on 4 vCPUs (AMD EPYC), summing to 23 s.", "Its runs, timed or not, include those on the perfect crystal, and the semilocal search for the defect's structures."]}}